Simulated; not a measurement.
{"material": "Hf0.5Zr0.5O2 with Ba on 9.38% of the cation sites and compensating vacancies on 4.69% of the O sites, stress-free", "series": ["Hf0.5Zr0.5O2 with 3 X on cation sites and 3 anion vacancies, in a cell of 32 formula units, stress-free: the element X changes", "Hf0.5Zr0.5O2 with n Ba on cation sites and n anion vacancies, in a cell of 32 formula units, stress-free: the number n changes", "Fluorite oxides with 3 Ba on cation sites and 3 anion vacancies, in a cell of 32 formula units, stress-free: the host changes"], "method": "Plane-wave PAW DFT in our DFT code, with static nuclei, in a neutral periodic cell of 32 formula units, Zr15Hf14Ba3O61. Structures were searched with the learned potential PET-MAD, which also proposed the steps, and relaxed on r²SCAN+rVV10's forces at the k-point (¼, ¼, ¼). Values in r²SCAN, PBEsol and LDA are each relaxed again in that functional, on its own lattice, and HSE06's are single points on the r²SCAN+rVV10 structures. Energies, gaps and charges are taken on four k-points that include Γ, after a search for lower electronic states, which also tries spin in the main method, and in the others if the gap is narrow. A gap is between the last filled and the first empty level there, a defect's included. The smooth cutoff is centred at 570 eV, or 510 eV in HSE06. The cell's edges are free and its angles held. The polar phase's long axis is a, its polar and spacer layers alternate along b, and its polar axis is c. Space groups are those of the pure oxides. The starting state was tested for a plateau by relaxing its atoms further, towards 0.001 eV/Å, and then its cell if they moved, and any fall of over 0.5 meV per formula unit was kept. The reversed states and any minimum on a route weren't tested so. The cations are in one fixed quasi-random arrangement. Coordinations are Hoppe's effective ones, with their weighted bond lengths. The dopants' and vacancies' sites aren't searched again in the reversed state, so it can differ in energy.", "known_errors": ["The checks against measurements give mean differences, for r²SCAN+rVV10 unless another method is named. Our marks were set beforehand. A value's is in brackets, and changes between compositions or stresses have to be within 50% of their size, with 80% going the right way.", "The polarisation by the tetragonal route, against spontaneous ones inferred from Y-doped HfO2 films: 12% off on 3 values (mark 20%). This met our marks.", "That polarisation, against √3 times the remanent one of (111) HfO2 films with Ce, Y or Zr: 2.1 times as large on 5 values (mark 20%); the changes are 46% off; 2 of 2 go the right way. This missed our marks. A remanent value counts only the part of a film that is polar and switches.", "The steepest slope of a uniform reversal's energy against its polarisation, on the route where it's least, against the coercive fields along c of (111) HfO2 films with Ce, Y or Zr: 7.7 times as large on 5 values (mark 50%). This missed our marks. Films switch by nuclei and moving walls.", "Barriers have no measured values. Other dopants weren't checked, nor the effects of vacancies or strain.", "VASP's r²SCAN+rVV10 differs by 4% on 22 barriers (of 74 meV per formula unit on average).", "In undoped crystals, on 24 barriers (of 106 meV per formula unit on average), the differences from the RPA are 5% for r²SCAN+rVV10, 7% for r²SCAN, 5% for PBEsol, 9% for LDA and 12% for HSE06.", "The free path is searched twice, the second time harder, and the lower sound one is kept. ", "Our DFT code warns that the Berry phases' mesh is coarse, but 2×2×4 k-points changed 15 polarisations by 0.3% at most.", "Another quasi-random arrangement of the dopants changed 48 uniform barriers by 11% on average, and 37 meV per formula unit at most."], "doubts": ["Some of these results are doubtful; see the notes after them."], "starting_state": {"r²SCAN+rVV10": {"a_b_c_A": [5.3, 5.07, 5.174], "volume_per_cation_site_A3": 34.76, "by_element": {"Ba": {"coordination": 7.1, "bond_A": 2.604, "bader_charge_e": 1.54}, "Hf": {"coordination": 6.4, "bond_A": 2.122, "bader_charge_e": 2.71}, "Zr": {"coordination": 6.3, "bond_A": 2.137, "bader_charge_e": 2.67}, "O": {"coordination": 3.1, "bond_A": 2.132, "bader_charge_e": -1.35}}, "mean_anion_shifts_from_fluorite_A": {"tetragonal_along_a": 0.329, "polar_along_c": 0.263, "antipolar_along_c": 0.27}}, "gap_eV": {"r²SCAN+rVV10": 4.02, "HSE06": 5.12}}, "uniform_reversal": {"by the tetragonal structure": {"motion": "The threefold oxygens go back through their fluorite sites, and the same layers end polar.", "no_band_to_a_reversed_state": "In r²SCAN+rVV10 the reversed state relaxed to a structure nearer to the tetragonal phase. It ended 0.47 Å rms from the pure tetragonal phase, with 12 atoms over 0.7 Å from its sites, and 28% of the way to the polar phase."}, "with the layers changing roles": {"motion": "The spacer layers turn polar as the polar ones turn into spacers. Halfway is the Pbcn structure, or the tetragonal one where the antipolar shift vanishes.", "no_band_to_a_reversed_state": "In r²SCAN+rVV10 the reversed state relaxed to a structure nearer to the tetragonal phase. It ended 0.48 Å rms from the pure tetragonal phase, with 10 atoms over 0.7 Å from its sites, and 24% of the way to the antipolar phase."}, "across the cation planes": {"motion": "The threefold oxygens go on through a plane of cations, by the Pbcm structure. That moves charge the opposite way to the other two routes.", "no_band_to_a_reversed_state": "In r²SCAN+rVV10 the reversed state distorted past our own limits for counting it as that phase, or changed its variant. It ended 0.37 Å rms from the pure polar phase, with 6 atoms over 0.7 Å from its sites, and 36% of the way to the tetragonal phase."}}, "notes_on_the_results": {"doubts": ["Of two searches for the stress-free polar phase, before any neutral vacancy was added, the less distorted cell was kept, which lay 16% of the way to another phase or variant. The other, at 28%, was 10 meV per formula unit lower in r²SCAN+rVV10.", "In r²SCAN, the polar phase distorted past our own limits for counting it as that phase, or changed its variant. It ended 0.42 Å rms from the pure polar phase, with 9 atoms over 0.7 Å from its sites, and 44% of the way to the tetragonal phase."]}, "run_times": ["tighter r²SCAN+rVV10 relaxations of the phases in our DFT code, 12 runs (93 atoms): 73 to 166 s each on 8 vCPUs (AMD EPYC, Intel Xeon).", "one route's r²SCAN+rVV10 relaxations and elastic bands in our DFT code, with starts and steps from PET-MAD, 3 runs (93 atoms): 420 to 851 s each on 4 vCPUs (AMD EPYC).", "r²SCAN+rVV10 single points in our DFT code, with a search for lower electronic states and Bader charges (93 atoms): 358 s on 16 vCPUs (AMD EPYC).", "the phases, bands and saddle relaxed again in r²SCAN, in our DFT code, with steps from PET-MAD (93 atoms): 296 s on 8 vCPUs (AMD EPYC).", "tighter r²SCAN relaxations of the phases in our DFT code (93 atoms): 224 s on 8 vCPUs (AMD EPYC).", "r²SCAN single points in our DFT code, with a search for lower electronic states (93 atoms): 116 s on 16 vCPUs (AMD EPYC).", "the phases, bands and saddle relaxed again in PBEsol, in our DFT code, with steps from PET-MAD (93 atoms): 193 s on 8 vCPUs (AMD EPYC).", "tighter PBEsol relaxations of the phases in our DFT code (93 atoms): 193 s on 8 vCPUs (AMD EPYC).", "PBEsol single points in our DFT code, with a search for lower electronic states (93 atoms): 66 s on 16 vCPUs (Intel Xeon).", "the phases, bands and saddle relaxed again in LDA, in our DFT code, with steps from PET-MAD (93 atoms): 178 s on 8 vCPUs (AMD EPYC).", "tighter LDA relaxations of the phases in our DFT code (93 atoms): 383 s on 8 vCPUs (Intel Xeon).", "LDA single points in our DFT code, with a search for lower electronic states (93 atoms): 36 s on 16 vCPUs (AMD EPYC).", "HSE06 single points in our DFT code, with a search for lower electronic states (93 atoms): 35 s on one H200.", "r²SCAN+rVV10 single points in our DFT code, with a search for lower electronic states, 2 runs (93 atoms): 83 to 102 s each on 16 vCPUs (AMD EPYC)."]}